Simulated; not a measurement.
{"formula": "U3Pd3Sb4", "space_group": "I-43d", "property": "band gap", "method": {"name": "HSE06, without phonons or spin–orbit coupling", "program": "dft", "known_error": "We have no test on such magnets, and in our tests on four magnetic dioxides of actinides HSE06 missed the measured gap by 0.3 eV on average."}, "notes": ["Whether the gap is direct is judged in the zone of the magnetic cell, which is twice as large as the crystal's primitive cell and folds its bands.", "Spin–orbit coupling, which is left out, splits the 5f bands of uranium, and may change this gap markedly.", "HSE06 with spin–orbit coupling isn't set up here for magnets.", "The remaining notes are on the crystal's structure and ground state.", "A partly filled 5f shell has several states in r²SCAN, and a calculation can end in one that is up to 0.1 eV per atom above the lowest, with another gap and another ranking of the magnetic orders.", "The ground state's moments on uranium are the spins alone, without the orbital moments that spin–orbit coupling brings. The real moments on uranium, and their order, may be quite different, or they may vanish.", "The ground state's band edges weren't searched for again with spin–orbit coupling, so its gap with that may be too wide. The ground state's two gaps alone don't show whether spin–orbit coupling has inverted the bands.", "r²SCAN can choose the wrong magnetic order, or give one to a crystal that really has none."], "caution": "The crystal's structure or ground state is in some doubt; see the notes after the results.", "structure": {"cell": {"a": 9.782}, "sites": [["U", "12a", 0.375, 0, 0.25], ["Pd", "12b", 0.875, 0, 0.25], ["Sb", "16c", 0.0845, 0.0845, 0.0845]], "relaxed_in": "r²SCAN", "starting_structure": "a calculated one from the Materials Project"}, "values": {"band_gap_eV": 0.99, "gap_type": "indirect", "least_direct_gap_eV": 1.14, "band_gap_with_spin_orbit_eV": null}, "ground_state": {"method": "r²SCAN", "program": "dft", "energy_above_hull_meV_per_atom": 0, "band_gap_eV": 0.18, "band_gap_with_spin_orbit_eV": 0.14, "magnetic_order": "antiferromagnetic"}, "notes_on_the_results": {"notes": ["The remaining notes are on the crystal's structure and ground state.", "In its magnetic order, a distortion shifts atoms by up to 0.04 Å, which is averaged out in the structure that is given."]}, "run_times": {"this_property": ["HSE06 single point with band energies, with its SCF unconverged (40 atoms, 4 k-points, bands at 8 k-points, spin-polarised): 5.6 min on 32 vCPUs (AMD EPYC).", "HSE06 single point with band energies, 2 runs (40 atoms, 4 k-points, bands at 8 k-points, spin-polarised): 2.2 to 4.2 h each on 32 vCPUs (AMD EPYC).", "PBEsol+U single point, with its SCF unconverged, 2 runs (40 atoms, 4 k-points, spin-polarised): 6.7 to 10 min each on 4 vCPUs (AMD EPYC).", "PBEsol+U single point (40 atoms, 4 k-points, spin-polarised): 31 min on 16 vCPUs (AMD EPYC).", "PBEsol+U search for the lowest filling of the orbitals, with its SCF unconverged (40 atoms, 4 k-points, spin-polarised, light settings): 12 min on 4 vCPUs (AMD EPYC).", "Together these used 218 vCPU-hours."]}}